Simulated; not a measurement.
{"formula": "Mn2Pd3Pt3", "space_group": "Pmmm", "property": "Bader charges", "method": {"name": "r²SCAN, with Bader's analysis of the density", "program": "our DFT code", "known_error": "In our tests on over 100 crystals, our DFT code's and VASP's mean charges of an element differed by 0.01 e in the median, and by about 0.3 e at most, in perchlorates, where our DFT code's match a calculation with all the electrons."}, "notes": ["Sites are numbered by element in the order of the structure's list, and are given only where an element's atoms differ by 0.05 e or more.", "A Bader charge is not an oxidation state: in a salt it's usually smaller, and in an alloy it also counts how the atoms share the space.", "Our own script averages the atoms' charges, and gives any maximum of the density on a bond between two like atoms of a non-metal or metalloid to those atoms.", "Electrons between the atoms, as in an electride, count as an atom's unless the density has a maximum there.", "The values leave out spin–orbit coupling.", "The remaining notes are on the crystal's structure and ground state.", "r²SCAN can give a metal moments that are too large, or that the real one lacks, and can choose the wrong order."], "values": {"mean_charges_e": {"Mn": 1.06, "Pd": -0.18, "Pt": -0.53}, "charges_of_unlike_sites_e": {"Pd1": -0.21, "Pd2": -0.16, "Pt1": -0.61, "Pt2": -0.49, "Pt3": -0.49}, "mean_basin_volumes_Å3": {"Mn": 10.1, "Pd": 15.2, "Pt": 17.7}}, "structure": {"cell": {"a": 3.906, "b": 3.903, "c": 7.811}, "sites": [["Mn", "2q", 0, 0, 0.2495], ["Pd", "1e", 0, 0.5, 0], ["Pd", "2t", 0.5, 0.5, 0.2494], ["Pt", "1b", 0.5, 0, 0], ["Pt", "1d", 0.5, 0, 0.5], ["Pt", "1g", 0, 0.5, 0.5]], "relaxed_in": "r²SCAN", "starting_structure": "a calculated one from the Alexandria database"}, "ground_state": {"method": "r²SCAN", "program": "our DFT code", "energy_above_hull_meV_per_atom": 0, "magnetic_order": "antiferromagnetic"}, "run_times": {"this_property": ["Our DFT code, r²SCAN single point with Bader charges (16 atoms, 448 k-points, spin-polarised): 52 s on 16 vCPUs (AMD EPYC)."]}}